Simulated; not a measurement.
{"material": "Nb₃Ga on diamond(111)", "family": "contacts to diamond", "design": {"semiconductor": "diamond", "face": "(111)", "contact": "Nb3Ga", "termination": null}, "name": "Nb₃Ga on diamond(111)", "semiconductor": "diamond", "semiconductor_face": "(111)", "contact": "Nb3Ga", "contact_structure": "relaxed from COD 1522559", "contact_space_group": "Pm-3n", "spin": "none, so any magnetic order is left out", "terminating_element": null, "segregated_element": null, "method": "Periodic cells of alternating semiconductor and contact, each with two interfaces and its own orientation of the contact, which takes the strain. The learned potential PET-MAD chose each cell's endings and arrangement. Our DFT code then relaxed all but the semiconductor's middle in r²SCAN (PAW, 480 eV). A barrier joins r²SCAN's Fermi level to the bulk's HSE06 band edges through the electrostatic potential in that middle, with spin–orbit coupling in the valence edge. It and the interface energy are means of the cell's two interfaces. The interface energy is against the bulk semiconductor and the strained contact, whose strain energy is the learned potential's, at the chemical potentials given, which are in the middle of any range that is left free, and against the pure element for any added atoms. That with no reservoir has each cell at the potentials that favour it least, of those that the two crystals allow. A relaxation has settled once its forces are under 0.12 eV/Å and the next step promises under 0.03 eV, or once they are under 0.35 eV/Å and two steps have gained under 0.03 eV.", "check_against_measurements": {"summary": "This method failed its comparison with measurements on such contacts. Against published hole barriers of 38 contacts on bare or terminated diamond, it was 0.62 eV off (root mean square), and 0.31 eV too high on average. The difference between two contacts or terminations was 0.66 eV off, which ties with the 0.67 eV of predicting none. Compounds and interface energies are unchecked. That comparison came before terminated faces were made to keep their order, and a rerun of most of those cases was no better. The calculated gap is 5.30 eV, against a measured 5.47 (as quoted by Baumann and Nemanich, Journal of Applied Physics 83, 2072, 1998). So these values are this method's, and aren't known to be a real contact's.", "properties": {}}, "notes": ["every interface is clean and at 0 K; the search lets the outer 3 to 4 Å of each crystal mix, which for a reactive metal can take up most or all of the contact, as that may be only 11 Å thick", "the search is short and can miss the lowest arrangement, and the barriers have no image lowering or band bending", "the k-mesh is shifted to leave out the zone's centre, so states at a band's very edge aren't sampled; a negative barrier means that the Fermi level lies in the band, and its size is rough", "VASP supplied the band edges' small steps from the k-mesh to the true extrema, and the spin–orbit shift"], "caution": "Some of these results are doubtful; see the notes after them.", "electron_barrier_eV": 3.93, "hole_barrier_eV": 1.37, "hse06_band_gap_eV": 5.3, "interface_energy_J_per_m2": 3.19, "interface_energy_with_no_reservoir_J_per_m2": 3.3, "values_are": "means over the cells", "cells_without_a_result": 0, "barrier_standard_error_eV": 0.1, "barrier_standard_error_is": "from the 0.14 eV by which such a contact's cells usually scatter", "chemical_potentials_against_the_elements_eV": {"C": 0.0, "Nb": -0.16, "Ga": -0.47}, "cells": [{"contact_face": "(111)", "contact_strains_percent": [3.5, 3.5], "area_angstrom2": 49.4, "formula": "C183Ga11Nb27", "electron_barrier_eV": 3.88, "hole_barrier_eV": 1.41, "interface_energy_J_per_m2": 3.09, "k_mesh": [4, 4, 1], "largest_force_eV_per_angstrom": 0.348, "relaxation_settled": true, "thickest_mixed_layer_angstrom": 0.0, "contact_atoms": 38, "contact_atoms_over_3.6_angstrom_from_the_semiconductors": 23, "structure_from_the_learned_potential": {"lattice_angstrom": [[7.553, 0.0, 0.0], [-3.777, 6.541, 0.0], [-1.782, 2.192, 34.999]], "species": ["Ga", "Nb", "Nb", "Nb", "Ga", "Ga", "Ga", "Nb", "Nb", "Nb", "C", "C", "C", "C", "C", "C", "C", "C", "C", "C", "C", "C", "C", "C", "C", "C", "C", "C", "C", "C", "C", "C", "C", "C", "C", "C", "C", "C", "C", "C", "C", "C", "C", "C", "C", "C", "C", "C", "C", "C", "C", "C", "C", "C", "C", "C", "C", "C", "C", "C", "C", "C", "C", "C", "C", "C", "C", "C", "C", "C", "C", "C", "C", "C", "C", "C", "C", "C", "C", "C", "C", "C", "C", "C", "C", "C", "C", "C", "C", "C", "C", "C", "C", "C", "C", "C", "C", "C", "C", "C", "C", "C", "C", "C", "C", "C", "C", "C", "C", "C", "C", "C", "C", "C", "C", "C", "C", "C", "C", "C", "C", "C", "C", "C", "C", "C", "C", "C", "C", "C", "C", "C", "C", "C", "C", "C", "C", "C", "C", "C", "C", "C", "C", "C", "C", "C", "C", "C", "C", "C", "C", "C", "C", "C", "C", "C", "C", "C", "C", "C", "C", "C", "C", "C", "C", "C", "C", "C", "C", "C", "C", "C", "C", "C", "C", "C", "C", "C", "C", "C", "C", "C", "C", "C", "C", "C", "C", "C", "C", "C", "C", "C", "C", "Nb", "Ga", "Nb", "Nb", "Ga", "Nb", "Nb", "Nb", "Ga", "Nb", "Nb", "Nb", "Ga", "Nb", "Nb", "Nb", "Ga", "Nb", "Nb", "Nb", "Ga", "Nb", "Nb", "Nb", "Ga", "Nb", "Nb", "Nb"], "cartesian_positions_angstrom": [[1.832, 3.854, -14.922], [-0.128, 5.77, -14.643], [1.131, 1.213, -14.473], [4.551, 4.486, -13.939], [5.29, 1.475, -13.614], [-1.35, 6.301, -12.49], [7.39, 0.26, -12.507], [-0.31, 3.117, -12.445], [1.436, 5.244, -12.366], [2.723, 2.757, -12.351], [5.024, 4.243, -12.042], [5.033, 4.336, -10.568], [5.041, -0.011, -10.513], [1.253, 2.199, -10.538], [0.009, 4.376, -10.522], [-1.251, 2.196, -10.529], [2.517, 4.344, -10.515], [-1.275, 6.542, -10.508], [3.777, 2.17, -10.512], [7.533, -0.003, -10.502], [3.777, 0.719, -10.056], [0.002, 2.917, -10.042], [3.772, 5.08, -10.042], [1.244, 0.732, -10.043], [-1.26, 5.09, -10.029], [6.288, 0.737, -10.043], [5.034, 2.886, -10.037], [1.261, 5.084, -10.014], [2.515, 2.9, -10.019], [-1.264, 5.091, -8.47], [3.778, 5.079, -8.474], [3.774, 0.718, -8.473], [1.261, 0.735, -8.47], [6.288, 0.74, -8.47], [-0.001, 2.912, -8.463], [5.044, 2.905, -8.478], [1.266, 5.089, -8.456], [2.515, 2.909, -8.456], [5.03, 1.457, -7.962], [-2.526, 5.819, -7.963], [2.519, 1.456, -7.96], [0.002, 5.81, -7.96], [1.256, 3.635, -7.963], [0.001, 1.456, -7.963], [2.522, 5.819, -7.963], [-1.26, 3.637, -7.962], [3.782, 3.624, -7.961], [5.035, 1.449, -6.419], [1.258, 3.633, -6.421], [2.518, 1.445, -6.413], [-2.518, 5.814, -6.414], [-0.004, 5.812, -6.415], [2.519, 5.813, -6.417], [-0.003, 1.451, -6.417], [-1.264, 3.633, -6.417], [3.775, 3.631, -6.415], [1.256, 6.536, -5.904], [1.256, 2.178, -5.909], [-1.26, 6.535, -5.9], [3.776, 6.539, -5.908], [3.777, 2.174, -5.91], [-2.521, 4.358, -5.909], [6.295, 2.179, -5.905], [2.517, 4.356, -5.904], [-0.002, 4.354, -5.905], [5.037, -0.003, -4.363], [1.263, 2.178, -4.368], [-1.258, 6.542, -4.361], [3.775, 6.543, -4.367], [3.772, 2.18, -4.369], [-1.254, 2.183, -4.363], [-2.517, 4.359, -4.368], [2.516, 4.359, -4.361], [0.001, 4.356, -4.362], [5.033, 2.904, -3.856], [3.776, 5.089, -3.855], [6.293, 0.729, -3.854], [0.007, 2.903, -3.852], [-1.259, 5.087, -3.853], [1.257, 0.726, -3.854], [2.516, 2.907, -3.852], [1.258, 5.087, -3.852], [3.78, 0.728, -3.856], [5.036, 2.907, -2.313], [3.777, 5.088, -2.313], [6.294, 0.727, -2.313], [0.0, 2.907, -2.313], [-1.259, 5.088, -2.313], [1.259, 0.727, -2.313], [2.518, 2.907, -2.313], [1.259, 5.088, -2.313], [3.777, 0.727, -2.313], [-1.259, 3.634, -1.799], [-2.518, 5.814, -1.799], [0.0, 1.454, -1.799], [1.259, 3.634, -1.799], [0.0, 5.814, -1.799], [2.518, 1.454, -1.799], [3.777, 3.634, -1.799], [2.518, 5.814, -1.799], [5.036, 1.454, -1.799], [-1.259, 3.634, -0.257], [-2.518, 5.814, -0.257], [0.0, 1.454, -0.257], [1.259, 3.634, -0.257], [0.0, 5.814, -0.257], [2.518, 1.454, -0.257], [3.777, 3.634, -0.257], [2.518, 5.814, -0.257], [5.036, 1.454, -0.257], [0.0, 4.361, 0.257], [-1.259, 6.541, 0.257], [1.259, 2.18, 0.257], [2.518, 4.361, 0.257], [1.259, 6.541, 0.257], [3.777, 2.18, 0.257], [5.036, 4.361, 0.257], [0.0, 0.0, 0.257], [-1.259, 2.18, 0.257], [0.0, 4.361, 1.799], [-1.259, 6.541, 1.799], [1.259, 2.18, 1.799], [2.518, 4.361, 1.799], [1.259, 6.541, 1.799], [3.777, 2.18, 1.799], [5.036, 4.361, 1.799], [0.0, 0.0, 1.799], [-1.259, 2.18, 1.799], [1.259, 5.088, 2.313], [3.777, 0.727, 2.313], [2.518, 2.907, 2.313], [3.777, 5.088, 2.313], [6.294, 0.727, 2.313], [5.036, 2.907, 2.313], [-1.259, 5.088, 2.313], [1.259, 0.727, 2.313], [0.0, 2.907, 2.313], [1.258, 5.092, 3.859], [3.773, 0.73, 3.855], [2.517, 2.909, 3.855], [3.776, 5.093, 3.852], [6.292, 0.726, 3.855], [5.031, 2.911, 3.85], [-1.263, 5.092, 3.855], [1.26, 0.729, 3.854], [-0.002, 2.911, 3.855], [3.775, 3.639, 4.36], [2.52, 5.816, 4.372], [-0.006, 5.817, 4.365], [-1.264, 3.636, 4.364], [5.033, 1.457, 4.362], [0.001, 1.456, 4.362], [-2.52, 5.82, 4.371], [2.516, 1.457, 4.369], [1.256, 3.636, 4.367], [3.78, 3.632, 5.905], [2.521, 5.817, 5.915], [5.038, 1.449, 5.903], [-0.006, 5.816, 5.912], [-1.262, 3.635, 5.91], [0.003, 1.448, 5.907], [2.524, 1.451, 5.915], [-2.513, 5.82, 5.922], [1.257, 3.63, 5.916], [2.521, 4.359, 6.403], [-2.52, 4.367, 6.411], [3.786, 2.18, 6.405], [1.253, 6.535, 6.413], [6.295, 2.176, 6.402], [2.522, 0.009, 6.441], [-0.007, 4.363, 6.422], [1.266, 2.17, 6.422], [0.005, 0.003, 6.433], [6.291, 2.182, 7.945], [1.24, 6.522, 7.965], [2.518, 4.353, 7.963], [1.27, 2.18, 7.986], [-2.521, 4.366, 7.985], [3.791, 2.19, 7.988], [3.774, 6.532, 7.995], [-0.013, 4.361, 8.005], [-1.243, 6.546, 8.026], [0.001, 2.895, 8.428], [5.052, 2.924, 8.461], [1.25, 5.074, 8.454], [3.76, 5.081, 8.469], [2.538, 2.91, 8.474], [3.797, 0.742, 8.48], [6.27, 0.709, 8.477], [-1.269, 5.094, 8.486], [1.26, 0.728, 8.547], [6.116, 0.67, 9.942], [1.294, 0.691, 10.083], [2.274, 4.354, 10.273], [-0.09, 2.469, 10.32], [4.238, 1.982, 10.349], [-2.458, 4.961, 10.396], [0.034, 5.935, 11.604], [6.733, 0.127, 11.749], [1.896, 1.564, 11.874], [-1.091, 3.377, 12.416], [3.728, 3.799, 12.686], [-1.914, 6.009, 13.574], [4.75, 1.131, 13.516], [1.072, 4.323, 13.511], [0.019, 1.578, 14.248], [-1.87, 3.86, 14.98], [2.824, 2.152, 14.942], [2.791, 5.472, 14.917], [0.029, 6.01, 15.682], [5.614, 1.642, 16.429], [0.974, 3.293, 16.435], [-2.845, 6.505, 16.456], [3.769, 3.819, 17.148], [1.921, 5.998, 17.867], [-1.015, 4.393, 17.859], [2.903, 1.146, 17.827], [-0.073, 1.598, 18.516], [1.822, 3.895, 19.314], [-2.868, 5.4, 19.41], [4.752, 2.168, 19.404]]}, "structure_relaxed_in_r2scan": {"lattice_angstrom": [[7.553, 0.0, 0.0], [-3.777, 6.541, 0.0], [-1.786, 2.096, 34.889]], "species": ["Ga", "Nb", "Nb", "Nb", "Ga", "Ga", "Ga", "Nb", "Nb", "Nb", "C", "C", "C", "C", "C", "C", "C", "C", "C", "C", "C", "C", "C", "C", "C", "C", "C", "C", "C", "C", "C", "C", "C", "C", "C", "C", "C", "C", "C", "C", "C", "C", "C", "C", "C", "C", "C", "C", "C", "C", "C", "C", "C", "C", "C", "C", "C", "C", "C", "C", "C", "C", "C", "C", "C", "C", "C", "C", "C", "C", "C", "C", "C", "C", "C", "C", "C", "C", "C", "C", "C", "C", "C", "C", "C", "C", "C", "C", "C", "C", "C", "C", "C", "C", "C", "C", "C", "C", "C", "C", "C", "C", "C", "C", "C", "C", "C", "C", "C", "C", "C", "C", "C", "C", "C", "C", "C", "C", "C", "C", "C", "C", "C", "C", "C", "C", "C", "C", "C", "C", "C", "C", "C", "C", "C", "C", "C", "C", "C", "C", "C", "C", "C", "C", "C", "C", "C", "C", "C", "C", "C", "C", "C", "C", "C", "C", "C", "C", "C", "C", "C", "C", "C", "C", "C", "C", "C", "C", "C", "C", "C", "C", "C", "C", "C", "C", "C", "C", "C", "C", "C", "C", "C", "C", "C", "C", "C", "C", "C", "C", "C", "C", "C", "Nb", "Ga", "Nb", "Nb", "Ga", "Nb", "Nb", "Nb", "Ga", "Nb", "Nb", "Nb", "Ga", "Nb", "Nb", "Nb", "Ga", "Nb", "Nb", "Nb", "Ga", "Nb", "Nb", "Nb", "Ga", "Nb", "Nb", "Nb"], "cartesian_positions_angstrom": [[1.878, 3.906, -14.972], [-0.073, 5.785, -14.624], [1.105, 1.312, -14.416], [4.565, 4.47, -13.981], [5.275, 1.487, -13.654], [-1.35, 6.305, -12.496], [7.397, 0.194, -12.514], [-0.369, 3.149, -12.498], [1.414, 5.255, -12.373], [2.786, 2.801, -12.373], [5.091, 4.205, -12.064], [5.03, 4.341, -10.566], [5.036, 0.004, -10.52], [1.259, 2.189, -10.526], [-0.0, 4.376, -10.526], [-1.252, 2.198, -10.527], [2.523, 4.346, -10.526], [-1.27, 6.524, -10.519], [3.782, 2.165, -10.505], [7.542, 0.009, -10.525], [3.768, 0.717, -10.07], [0.007, 2.914, -10.051], [3.769, 5.093, -10.061], [1.257, 0.732, -10.063], [-1.262, 5.077, -10.033], [6.29, 0.739, -10.062], [5.036, 2.895, -10.044], [1.26, 5.088, -10.033], [2.512, 2.899, -10.032], [-1.262, 5.087, -8.482], [3.778, 5.085, -8.49], [3.774, 0.718, -8.485], [1.256, 0.728, -8.488], [6.293, 0.736, -8.486], [0.003, 2.908, -8.461], [5.037, 2.9, -8.479], [1.261, 5.087, -8.462], [2.518, 2.907, -8.456], [5.031, 1.446, -7.974], [-2.52, 5.814, -7.973], [2.516, 1.45, -7.981], [-0.002, 5.812, -7.968], [1.258, 3.634, -7.971], [0.001, 1.453, -7.972], [2.519, 5.819, -7.979], [-1.26, 3.635, -7.974], [3.781, 3.634, -7.973], [5.035, 1.454, -6.428], [1.26, 3.638, -6.416], [2.518, 1.45, -6.43], [-2.52, 5.815, -6.426], [0.0, 5.812, -6.42], [2.52, 5.814, -6.429], [0.0, 1.453, -6.423], [-1.262, 3.634, -6.427], [3.779, 3.636, -6.425], [1.26, 6.542, -5.913], [1.261, 2.181, -5.916], [-1.26, 6.54, -5.911], [3.776, 6.541, -5.912], [3.775, 2.181, -5.917], [-2.518, 4.362, -5.912], [6.295, 2.182, -5.914], [2.521, 4.362, -5.91], [-0.004, 4.357, -5.91], [5.035, 0.002, -4.369], [1.258, 2.182, -4.372], [-1.26, 6.538, -4.366], [3.778, 6.542, -4.369], [3.779, 2.183, -4.374], [-1.26, 2.177, -4.372], [-2.52, 4.36, -4.369], [2.517, 4.358, -4.366], [0.002, 4.359, -4.366], [5.037, 2.907, -3.854], [3.775, 5.088, -3.855], [6.295, 0.726, -3.854], [-0.003, 2.905, -3.856], [-1.26, 5.084, -3.855], [1.26, 0.729, -3.855], [2.518, 2.903, -3.855], [1.259, 5.09, -3.855], [3.775, 0.73, -3.856], [5.036, 2.907, -2.313], [3.777, 5.088, -2.313], [6.294, 0.727, -2.313], [0.0, 2.907, -2.313], [-1.259, 5.088, -2.313], [1.259, 0.727, -2.313], [2.518, 2.907, -2.313], [1.259, 5.088, -2.313], [3.777, 0.727, -2.313], [-1.259, 3.634, -1.799], [-2.518, 5.814, -1.799], [0.0, 1.454, -1.799], [1.259, 3.634, -1.799], [0.0, 5.814, -1.799], [2.518, 1.454, -1.799], [3.777, 3.634, -1.799], [2.518, 5.814, -1.799], [5.036, 1.454, -1.799], [-1.259, 3.634, -0.257], [-2.518, 5.814, -0.257], [0.0, 1.454, -0.257], [1.259, 3.634, -0.257], [0.0, 5.814, -0.257], [2.518, 1.454, -0.257], [3.777, 3.634, -0.257], [2.518, 5.814, -0.257], [5.036, 1.454, -0.257], [0.0, 4.361, 0.257], [-1.259, 6.541, 0.257], [1.259, 2.18, 0.257], [2.518, 4.361, 0.257], [1.259, 6.541, 0.257], [3.777, 2.18, 0.257], [5.036, 4.361, 0.257], [0.0, 0.0, 0.257], [-1.259, 2.18, 0.257], [0.0, 4.361, 1.799], [-1.259, 6.541, 1.799], [1.259, 2.18, 1.799], [2.518, 4.361, 1.799], [1.259, 6.541, 1.799], [3.777, 2.18, 1.799], [5.036, 4.361, 1.799], [0.0, 0.0, 1.799], [-1.259, 2.18, 1.799], [1.259, 5.088, 2.313], [3.777, 0.727, 2.313], [2.518, 2.907, 2.313], [3.777, 5.088, 2.313], [6.294, 0.727, 2.313], [5.036, 2.907, 2.313], [-1.259, 5.088, 2.313], [1.259, 0.727, 2.313], [0.0, 2.907, 2.313], [1.258, 5.088, 3.858], [3.779, 0.727, 3.853], [2.519, 2.907, 3.857], [3.779, 5.089, 3.855], [6.296, 0.724, 3.855], [5.033, 2.911, 3.855], [-1.259, 5.086, 3.854], [1.258, 0.729, 3.856], [0.002, 2.91, 3.857], [3.775, 3.638, 4.366], [2.52, 5.811, 4.369], [-0.005, 5.815, 4.369], [-1.26, 3.634, 4.368], [5.037, 1.454, 4.362], [-0.0, 1.456, 4.372], [-2.515, 5.818, 4.369], [2.52, 1.453, 4.366], [1.26, 3.634, 4.374], [3.78, 3.64, 5.917], [2.522, 5.814, 5.915], [5.031, 1.452, 5.905], [-0.004, 5.822, 5.917], [-1.258, 3.634, 5.914], [0.006, 1.457, 5.918], [2.524, 1.449, 5.916], [-2.522, 5.824, 5.921], [1.25, 3.629, 5.925], [2.513, 4.356, 6.403], [-2.516, 4.372, 6.412], [3.781, 2.186, 6.41], [1.258, 6.537, 6.412], [6.288, 2.176, 6.41], [2.516, 0.006, 6.442], [-0.01, 4.37, 6.427], [1.273, 2.171, 6.434], [-0.001, 0.008, 6.439], [6.296, 2.182, 7.951], [1.245, 6.529, 7.961], [2.52, 4.35, 7.971], [1.266, 2.177, 8.003], [-2.52, 4.365, 7.988], [3.788, 2.192, 7.996], [3.768, 6.538, 8.002], [-0.01, 4.356, 8.012], [-1.247, 6.546, 8.028], [0.001, 2.894, 8.444], [5.064, 2.927, 8.466], [1.243, 5.083, 8.441], [3.759, 5.09, 8.478], [2.527, 2.899, 8.474], [3.796, 0.737, 8.469], [6.269, 0.717, 8.474], [-1.259, 5.099, 8.483], [1.255, 0.721, 8.55], [6.058, 0.71, 9.952], [1.29, 0.618, 10.089], [2.254, 4.402, 10.268], [-0.087, 2.518, 10.36], [4.287, 1.921, 10.372], [-2.43, 4.894, 10.377], [-0.014, 5.831, 11.559], [6.705, 0.116, 11.781], [1.868, 1.533, 11.882], [-1.214, 3.25, 12.479], [3.672, 3.81, 12.708], [-1.921, 5.996, 13.549], [4.687, 1.047, 13.448], [1.023, 4.256, 13.447], [0.019, 1.524, 14.226], [-1.85, 3.815, 14.981], [2.807, 2.078, 14.906], [2.738, 5.457, 14.908], [0.016, 5.956, 15.633], [5.581, 1.58, 16.37], [0.944, 3.271, 16.305], [-2.846, 6.438, 16.352], [3.743, 3.79, 17.079], [1.93, 5.956, 17.753], [-1.0, 4.305, 17.785], [2.843, 1.138, 17.738], [-0.079, 1.566, 18.43], [1.811, 3.798, 19.184], [-2.871, 5.379, 19.304], [4.782, 2.134, 19.26]]}}, {"contact_face": "(111)", "contact_strains_percent": [3.5, 3.5], "area_angstrom2": 49.4, "formula": "C164Ga9Nb24", "electron_barrier_eV": 3.98, "hole_barrier_eV": 1.32, "interface_energy_J_per_m2": 3.28, "k_mesh": [4, 4, 1], "largest_force_eV_per_angstrom": 0.285, "relaxation_settled": false, "thickest_mixed_layer_angstrom": 0.0, "contact_atoms": 33, "contact_atoms_over_3.6_angstrom_from_the_semiconductors": 21, "structure_from_the_learned_potential": {"lattice_angstrom": [[7.553, 0.0, 0.0], [-3.777, 6.541, 0.0], [-0.62, -1.888, 31.333]], "species": ["Ga", "Nb", "Nb", "Nb", "Ga", "Nb", "Nb", "Ga", "Nb", "C", "C", "C", "C", "C", "C", "C", "C", "C", "C", "C", "C", "C", "C", "C", "C", "C", "C", "C", "C", "C", "C", "C", "C", "C", "C", "C", "C", "C", "C", "C", "C", "C", "C", "C", "C", "C", "C", "C", "C", "C", "C", "C", "C", "C", "C", "C", "C", "C", "C", "C", "C", "C", "C", "C", "C", "C", "C", "C", "C", "C", "C", "C", "C", "C", "C", "C", "C", "C", "C", "C", "C", "C", "C", "C", "C", "C", "C", "C", "C", "C", "C", "C", "C", "C", "C", "C", "C", "C", "C", "C", "C", "C", "C", "C", "C", "C", "C", "C", "C", "C", "C", "C", "C", "C", "C", "C", "C", "C", "C", "C", "C", "C", "C", "C", "C", "C", "C", "C", "C", "C", "C", "C", "C", "C", "C", "C", "C", "C", "C", "C", "C", "C", "C", "C", "C", "C", "C", "C", "C", "C", "C", "C", "C", "C", "C", "C", "C", "C", "C", "C", "C", "C", "C", "C", "C", "C", "C", "C", "C", "C", "C", "C", "C", "Nb", "Ga", "Nb", "Nb", "Ga", "Nb", "Nb", "Nb", "Ga", "Nb", "Nb", "Nb", "Ga", "Nb", "Nb", "Nb", "Ga", "Nb", "Nb", "Nb", "Ga", "Nb", "Nb", "Nb"], "cartesian_positions_angstrom": [[-1.807, 5.473, -12.74], [1.055, 1.578, -12.233], [3.94, 3.406, -12.166], [0.98, 4.939, -11.951], [5.765, 1.21, -11.497], [3.87, 5.986, -10.432], [2.853, 0.128, -10.341], [2.035, 3.068, -10.341], [-1.122, 3.774, -10.286], [0.997, 5.084, -9.971], [6.323, 0.693, -8.53], [5.068, 2.929, -8.504], [1.212, 5.094, -8.502], [1.267, 0.674, -8.5], [-0.008, 2.912, -8.468], [3.78, 0.733, -8.458], [3.78, 5.075, -8.442], [-1.259, 5.11, -8.438], [2.509, 2.905, -8.439], [5.06, 1.455, -8.094], [0.005, 1.44, -8.066], [3.791, 3.626, -8.019], [2.516, 5.809, -8.019], [2.514, 1.44, -7.996], [-1.257, 3.629, -7.971], [1.246, 3.628, -7.96], [-2.523, 5.797, -7.942], [-0.01, 5.837, -7.925], [5.05, 1.46, -6.449], [0.002, 1.446, -6.438], [3.787, 3.626, -6.424], [2.512, 5.811, -6.434], [2.513, 1.452, -6.428], [-1.257, 3.642, -6.405], [-0.003, 5.823, -6.392], [1.256, 3.641, -6.41], [-2.518, 5.81, -6.395], [3.781, 2.174, -5.932], [-1.254, 2.179, -5.928], [2.525, 4.36, -5.919], [1.255, 2.176, -5.921], [5.046, 0.01, -5.921], [3.772, 6.538, -5.916], [5.038, 4.357, -5.902], [-1.267, 6.55, -5.892], [-0.003, 4.364, -5.897], [3.781, 2.18, -4.375], [2.519, 4.371, -4.371], [5.042, 0.007, -4.372], [-1.259, 2.185, -4.369], [1.26, 2.175, -4.373], [7.55, 0.008, -4.369], [-2.523, 4.366, -4.364], [-0.004, 4.363, -4.363], [2.515, 0.002, -4.357], [5.035, 2.915, -3.856], [3.777, 5.097, -3.857], [6.297, 0.732, -3.858], [0.003, 2.907, -3.855], [-1.262, 5.087, -3.848], [1.255, 0.725, -3.851], [2.518, 2.914, -3.864], [1.254, 5.092, -3.858], [3.78, 0.724, -3.858], [5.036, 2.907, -2.313], [3.777, 5.088, -2.313], [6.294, 0.727, -2.313], [0.0, 2.907, -2.313], [-1.259, 5.088, -2.313], [1.259, 0.727, -2.313], [2.518, 2.907, -2.313], [1.259, 5.088, -2.313], [3.777, 0.727, -2.313], [-1.259, 3.634, -1.799], [-2.518, 5.814, -1.799], [0.0, 1.454, -1.799], [1.259, 3.634, -1.799], [0.0, 5.814, -1.799], [2.518, 1.454, -1.799], [3.777, 3.634, -1.799], [2.518, 5.814, -1.799], [5.036, 1.454, -1.799], [-1.259, 3.634, -0.257], [-2.518, 5.814, -0.257], [0.0, 1.454, -0.257], [1.259, 3.634, -0.257], [0.0, 5.814, -0.257], [2.518, 1.454, -0.257], [3.777, 3.634, -0.257], [2.518, 5.814, -0.257], [5.036, 1.454, -0.257], [0.0, 4.361, 0.257], [-1.259, 6.541, 0.257], [1.259, 2.18, 0.257], [2.518, 4.361, 0.257], [1.259, 6.541, 0.257], [3.777, 2.18, 0.257], [5.036, 4.361, 0.257], [0.0, 0.0, 0.257], [-1.259, 2.18, 0.257], [0.0, 4.361, 1.799], [-1.259, 6.541, 1.799], [1.259, 2.18, 1.799], [2.518, 4.361, 1.799], [1.259, 6.541, 1.799], [3.777, 2.18, 1.799], [5.036, 4.361, 1.799], [0.0, 0.0, 1.799], [-1.259, 2.18, 1.799], [1.259, 5.088, 2.313], [3.777, 0.727, 2.313], [2.518, 2.907, 2.313], [3.777, 5.088, 2.313], [6.294, 0.727, 2.313], [5.036, 2.907, 2.313], [-1.259, 5.088, 2.313], [1.259, 0.727, 2.313], [0.0, 2.907, 2.313], [1.259, 5.093, 3.854], [3.781, 0.727, 3.858], [2.515, 2.911, 3.853], [3.777, 5.092, 3.857], [6.292, 0.731, 3.858], [5.035, 2.909, 3.858], [-1.256, 5.091, 3.857], [1.256, 0.729, 3.85], [-0.0, 2.907, 3.856], [-2.515, 5.818, 4.363], [2.518, 1.456, 4.359], [1.257, 3.643, 4.364], [0.006, 5.816, 4.368], [5.036, 1.452, 4.378], [3.773, 3.638, 4.37], [-0.003, 1.454, 4.366], [-1.256, 3.635, 4.371], [2.516, 5.818, 4.374], [2.518, 1.459, 5.897], [-2.521, 5.822, 5.895], [-0.01, 1.461, 5.905], [1.263, 3.644, 5.911], [0.005, 5.817, 5.912], [-1.258, 3.641, 5.921], [3.767, 3.648, 5.918], [5.033, 1.461, 5.931], [2.51, 5.828, 5.935], [1.251, 2.189, 6.386], [2.517, 0.002, 6.4], [0.01, 0.01, 6.401], [-2.52, 4.376, 6.408], [3.767, 2.191, 6.417], [6.292, 2.181, 6.427], [0.004, 4.369, 6.424], [2.513, 4.37, 6.438], [1.252, 6.549, 6.45], [2.527, 0.015, 7.932], [1.242, 2.184, 7.934], [5.015, 4.379, 7.956], [-0.006, 0.002, 7.973], [3.766, 2.175, 7.987], [-0.002, 4.36, 8.011], [6.289, 2.168, 8.023], [2.501, 4.347, 8.059], [1.266, 6.514, 8.094], [1.275, 0.744, 8.435], [5.023, 2.921, 8.443], [-0.01, 2.896, 8.441], [3.781, 0.724, 8.456], [3.765, 5.1, 8.467], [2.481, 2.872, 8.498], [-1.276, 5.126, 8.505], [6.32, 0.71, 8.503], [1.242, 5.041, 8.54], [-1.39, 5.319, 9.976], [-3.586, 6.51, 10.287], [4.897, 3.428, 10.337], [2.801, 1.236, 10.341], [0.826, 3.288, 10.431], [1.396, 5.817, 11.498], [-1.535, 5.263, 11.955], [6.166, 1.948, 12.157], [3.141, 3.535, 12.24], [1.312, 1.418, 12.726], [4.081, 0.928, 13.396], [0.371, 4.112, 13.468], [3.302, 5.826, 13.479], [5.139, 3.617, 14.242], [-1.442, 6.344, 14.937], [-0.59, 1.427, 14.89], [2.265, 3.11, 14.947], [1.325, 5.801, 15.665], [4.141, 5.266, 16.385], [4.169, 1.936, 16.44], [-0.525, 3.67, 16.392], [1.346, 1.463, 17.083], [2.322, 4.123, 17.865], [-0.619, 5.748, 17.944], [6.08, 0.967, 17.841]]}, "structure_relaxed_in_r2scan": {"lattice_angstrom": [[7.553, 0.0, 0.0], [-3.777, 6.541, 0.0], [-0.829, -1.964, 31.066]], "species": ["Ga", "Nb", "Nb", "Nb", "Ga", "Nb", "Nb", "Ga", "Nb", "C", "C", "C", "C", "C", "C", "C", "C", "C", "C", "C", "C", "C", "C", "C", "C", "C", "C", "C", "C", "C", "C", "C", "C", "C", "C", "C", "C", "C", "C", "C", "C", "C", "C", "C", "C", "C", "C", "C", "C", "C", "C", "C", "C", "C", "C", "C", "C", "C", "C", "C", "C", "C", "C", "C", "C", "C", "C", "C", "C", "C", "C", "C", "C", "C", "C", "C", "C", "C", "C", "C", "C", "C", "C", "C", "C", "C", "C", "C", "C", "C", "C", "C", "C", "C", "C", "C", "C", "C", "C", "C", "C", "C", "C", "C", "C", "C", "C", "C", "C", "C", "C", "C", "C", "C", "C", "C", "C", "C", "C", "C", "C", "C", "C", "C", "C", "C", "C", "C", "C", "C", "C", "C", "C", "C", "C", "C", "C", "C", "C", "C", "C", "C", "C", "C", "C", "C", "C", "C", "C", "C", "C", "C", "C", "C", "C", "C", "C", "C", "C", "C", "C", "C", "C", "C", "C", "C", "C", "C", "C", "C", "C", "C", "C", "Nb", "Ga", "Nb", "Nb", "Ga", "Nb", "Nb", "Nb", "Ga", "Nb", "Nb", "Nb", "Ga", "Nb", "Nb", "Nb", "Ga", "Nb", "Nb", "Nb", "Ga", "Nb", "Nb", "Nb"], "cartesian_positions_angstrom": [[-1.633, 5.352, -12.684], [1.29, 1.451, -12.178], [4.16, 3.288, -12.004], [1.117, 4.889, -11.978], [5.918, 1.1, -11.284], [4.17, 6.026, -10.36], [3.138, 0.212, -10.468], [2.127, 3.122, -10.332], [-1.007, 3.743, -10.294], [0.928, 4.99, -9.969], [6.315, 0.702, -8.516], [5.05, 2.917, -8.496], [1.213, 5.077, -8.481], [1.278, 0.698, -8.496], [0.008, 2.898, -8.451], [3.784, 0.734, -8.46], [3.77, 5.058, -8.441], [-1.263, 5.107, -8.445], [2.503, 2.908, -8.429], [5.056, 1.454, -8.082], [0.002, 1.439, -8.061], [3.783, 3.621, -8.019], [2.512, 5.806, -8.025], [2.523, 1.449, -7.983], [-1.261, 3.626, -7.989], [1.24, 3.627, -7.931], [-2.526, 5.803, -7.968], [-0.011, 5.829, -7.934], [5.052, 1.454, -6.446], [0.002, 1.449, -6.436], [3.782, 3.627, -6.429], [2.51, 5.814, -6.426], [2.513, 1.452, -6.419], [-1.255, 3.641, -6.401], [-0.007, 5.821, -6.401], [1.252, 3.637, -6.401], [-2.524, 5.813, -6.402], [3.785, 2.176, -5.929], [-1.253, 2.18, -5.931], [2.519, 4.362, -5.917], [1.254, 2.176, -5.912], [5.037, 0.004, -5.923], [3.77, 6.54, -5.921], [5.032, 4.358, -5.912], [-1.266, 6.546, -5.9], [-0.0, 4.367, -5.897], [3.779, 2.178, -4.372], [2.52, 4.363, -4.369], [5.038, 0.003, -4.372], [-1.256, 2.182, -4.368], [1.259, 2.178, -4.366], [7.55, 0.002, -4.368], [-2.519, 4.362, -4.364], [-0.003, 4.362, -4.359], [2.515, -0.0, -4.362], [5.036, 2.909, -3.86], [3.776, 5.09, -3.856], [6.294, 0.728, -3.859], [0.002, 2.908, -3.855], [-1.261, 5.088, -3.85], [1.258, 0.726, -3.853], [2.518, 2.909, -3.858], [1.258, 5.09, -3.856], [3.777, 0.726, -3.858], [5.036, 2.907, -2.313], [3.777, 5.088, -2.313], [6.294, 0.727, -2.313], [0.0, 2.907, -2.313], [-1.259, 5.088, -2.313], [1.259, 0.727, -2.313], [2.518, 2.907, -2.313], [1.259, 5.088, -2.313], [3.777, 0.727, -2.313], [-1.259, 3.634, -1.799], [-2.518, 5.814, -1.799], [0.0, 1.454, -1.799], [1.259, 3.634, -1.799], [0.0, 5.814, -1.799], [2.518, 1.454, -1.799], [3.777, 3.634, -1.799], [2.518, 5.814, -1.799], [5.036, 1.454, -1.799], [-1.259, 3.634, -0.257], [-2.518, 5.814, -0.257], [0.0, 1.454, -0.257], [1.259, 3.634, -0.257], [0.0, 5.814, -0.257], [2.518, 1.454, -0.257], [3.777, 3.634, -0.257], [2.518, 5.814, -0.257], [5.036, 1.454, -0.257], [0.0, 4.361, 0.257], [-1.259, 6.541, 0.257], [1.259, 2.18, 0.257], [2.518, 4.361, 0.257], [1.259, 6.541, 0.257], [3.777, 2.18, 0.257], [5.036, 4.361, 0.257], [0.0, 0.0, 0.257], [-1.259, 2.18, 0.257], [0.0, 4.361, 1.799], [-1.259, 6.541, 1.799], [1.259, 2.18, 1.799], [2.518, 4.361, 1.799], [1.259, 6.541, 1.799], [3.777, 2.18, 1.799], [5.036, 4.361, 1.799], [0.0, 0.0, 1.799], [-1.259, 2.18, 1.799], [1.259, 5.088, 2.313], [3.777, 0.727, 2.313], [2.518, 2.907, 2.313], [3.777, 5.088, 2.313], [6.294, 0.727, 2.313], [5.036, 2.907, 2.313], [-1.259, 5.088, 2.313], [1.259, 0.727, 2.313], [0.0, 2.907, 2.313], [1.258, 5.087, 3.858], [3.776, 0.726, 3.858], [2.514, 2.91, 3.854], [3.777, 5.088, 3.855], [6.292, 0.725, 3.86], [5.034, 2.905, 3.859], [-1.258, 5.086, 3.855], [1.258, 0.728, 3.851], [-0.002, 2.907, 3.855], [-2.518, 5.818, 4.358], [2.515, 1.458, 4.36], [1.255, 3.637, 4.371], [0.003, 5.813, 4.37], [5.034, 1.45, 4.376], [3.772, 3.634, 4.365], [-0.001, 1.453, 4.361], [-1.258, 3.631, 4.369], [2.517, 5.812, 4.372], [2.515, 1.46, 5.9], [-2.514, 5.817, 5.896], [-0.003, 1.455, 5.911], [1.252, 3.639, 5.923], [0.006, 5.811, 5.92], [-1.258, 3.632, 5.916], [3.772, 3.634, 5.912], [5.036, 1.445, 5.934], [2.515, 5.808, 5.937], [1.254, 2.186, 6.405], [2.522, 0.006, 6.395], [0.006, -0.0, 6.399], [-2.519, 4.368, 6.401], [3.77, 2.183, 6.42], [6.292, 2.173, 6.428], [-0.008, 4.366, 6.428], [2.514, 4.353, 6.436], [1.263, 6.528, 6.45], [2.532, 0.018, 7.927], [1.249, 2.181, 7.975], [5.025, 4.374, 7.933], [-0.004, -0.003, 7.989], [3.781, 2.175, 7.988], [-0.006, 4.365, 8.02], [6.292, 2.17, 8.016], [2.512, 4.349, 8.062], [1.275, 6.521, 8.09], [1.28, 0.737, 8.44], [5.035, 2.922, 8.426], [-0.028, 2.903, 8.444], [3.793, 0.726, 8.459], [3.777, 5.077, 8.451], [2.506, 2.876, 8.503], [-1.287, 5.128, 8.478], [6.313, 0.722, 8.498], [1.254, 5.053, 8.526], [-1.486, 5.337, 9.97], [-3.55, 6.403, 10.29], [5.054, 3.361, 10.324], [2.928, 1.03, 10.419], [0.96, 3.146, 10.377], [1.395, 5.671, 11.315], [-1.497, 5.117, 11.986], [6.182, 1.705, 12.016], [3.171, 3.276, 12.152], [1.29, 1.224, 12.677], [4.084, 0.715, 13.281], [0.386, 3.905, 13.342], [3.328, 5.6, 13.359], [5.148, 3.421, 14.118], [-1.435, 6.166, 14.847], [-0.599, 1.221, 14.814], [2.289, 2.956, 14.827], [1.342, 5.617, 15.532], [4.112, 5.101, 16.226], [4.19, 1.764, 16.266], [-0.524, 3.503, 16.183], [1.357, 1.31, 16.945], [2.308, 3.966, 17.715], [-0.596, 5.575, 17.804], [6.073, 0.795, 17.704]]}}], "notes_on_the_results": {"notes": ["the relaxation of cell 2 stopped before it had settled, so those values aren't a fully relaxed interface's", "the search could add or remove atoms at the chemical potentials given, as if from a reservoir, and the interface energy includes what that gained; had the two crystals been their only source, with pure elements left over, the same cells would give 3.30 J/m², or less if those elements reacted in turn"]}, "run_times": ["structure search with the learned potential PET-MAD, 2 runs (197 to 221 atoms): 1,591 to 2,803 s each on 16 vCPUs (AMD EPYC).", "r²SCAN relaxation in our DFT code, 2 runs (197 to 221 atoms): 326 to 412 s each on 16 vCPUs (AMD EPYC).", "r²SCAN single point in our DFT code (221 atoms): 732 s on 16 vCPUs (AMD EPYC).", "r²SCAN single point in our DFT code (197 atoms): 132 s on 16 vCPUs (AMD EPYC)."]}